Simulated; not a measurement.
{"formula": "Ba2ScPuS6", "space_group": "P2_1/c", "property": "orbital make-up of the electronic states", "method": {"name": "r²SCAN+rVV10, with Löwdin's projections of the states", "program": "our DFT code", "known_error": "In our tests on 61 crystals, our DFT code and VASP agreed within 0.05 eV on a centre and 1 point on a share nine times in ten, but another choice of orbitals often changes a share by 10 to 60% of itself, and typically moves a centre by 0.1 eV, or by 0.3 for an early metal's d and 0.7 for a metal's p."}, "notes": ["Our DFT code projects the states on free atoms' orbitals, made orthogonal by Löwdin's method, and our own script averages over energy, so counts and shares are approximate.", "A shell's centre is the mean energy of the middle 80% of its filled states, over all its element's atoms, and its marks are the means around their 10% and 90% points. Its count includes its share of the bonds, so a formally empty shell has one too.", "Energies are from the valence-band top, and states are counted down to −12 eV, or −17 for Ba 5p, Sc 3d, Pu 6d and S 3p. A shell may have gaps between its marks, so its centre is a mean and needn't be a level. Weight in a distant band can pull a mark far out, and the centre too.", "In reality the 5f states of Pu are much changed by spin–orbit coupling and by correlation, which are left out, so their figures are only a rough guide.", "The shares of the highest filled and the lowest empty state are means over any states that are degenerate with them. Those within 0.3 eV can differ, since a flatter band nearby can outweigh that state.", "The rest of the states lies in shells that aren't named, such as most elements' outer s, or in no orbital, as between the atoms. Most metals' empty p shells aren't projected on, so their neighbours' counts and shares take in part of that weight.", "The empty d shell of Ba is projected on for the shares, and not for the counts.", "The d shells of Ba, Sc and Pu are wide enough to take in part of the neighbours' states, so their weight in the filled states can be too high.", "These states are calculated without spin–orbit coupling, which would split Ba 5p.", "The remaining notes are on the crystal's structure and ground state.", "A partly filled 5f shell has several states in r²SCAN, and a calculation can end in one that is up to 0.1 eV per atom above the lowest, with another gap and another ranking of the magnetic orders.", "r²SCAN puts the filled 5f levels of plutonium too high and the empty ones too low, so the real gap may be much wider than r²SCAN's.", "r²SCAN+rVV10 can choose the wrong magnetic order, or give one to a crystal that really has none."], "caution": "The crystal's structure or ground state is in some doubt; see the notes after the results.", "values": {"filled_shells": {"Ba 5p": {"electrons_per_atom": 6.0, "centre_eV": -11.79, "lower_mark_eV": -12.5, "upper_mark_eV": -10.8}, "Sc 3d": {"electrons_per_atom": 1.7, "centre_eV": null, "lower_mark_eV": null, "upper_mark_eV": -1.0}, "Pu 6d": {"electrons_per_atom": 2.8, "centre_eV": null, "lower_mark_eV": null, "upper_mark_eV": -1.5}, "Pu 5f": {"electrons_per_atom": 5.0, "centre_eV": -1.39, "lower_mark_eV": -2.2, "upper_mark_eV": -0.5}, "S 3p": {"electrons_per_atom": 4.8, "centre_eV": -1.67, "lower_mark_eV": -3.1, "upper_mark_eV": -0.3}}, "shares_within_0.3_eV_of_the_valence_band_top_percent": {"S 3p": 84, "Pu 5f": 8, "Ba 5d": 4, "Sc 3d": 1, "Pu 6d": 1, "the rest": 2}, "shares_within_0.3_eV_of_the_conduction_band_bottom_percent": {"Pu 5f": 69, "S 3p": 23, "Sc 3d": 3, "Ba 5d": 1, "Pu 6d": 1, "the rest": 3}, "shares_of_the_highest_filled_state_percent": {"S 3p": 92, "Ba 5d": 4, "Sc 3d": 1, "the rest": 2}, "shares_of_the_lowest_empty_state_percent": {"Pu 5f": 69, "S 3p": 22, "Sc 3d": 4, "Ba 5d": 1, "the rest": 5}}, "structure": {"cell": {"a": 7.073, "b": 7.169, "c": 12.292, "beta": 124.96}, "sites": [["Ba", "4e", 0.2379, 0.0491, 0.7488], ["Sc", "2a", 0, 0, 0], ["Pu", "2d", 0.5, 0, 0.5], ["S", "4e", 0.1713, 0.2108, 0.4632], ["S", "4e", 0.255, 0.7075, 0.465], ["S", "4e", 0.3171, 0.0073, 0.2482]], "relaxed_in": "r²SCAN+rVV10", "starting_structure": "a calculated one from the Alexandria database"}, "ground_state": {"method": "r²SCAN+rVV10", "program": "our DFT code", "energy_above_hull_meV_per_atom": 68, "magnetic_order": "antiferromagnetic"}, "notes_on_the_results": {"notes": ["Part of Sc 3d lies far down, among the s bands, which pull its lower mark down to −8.9 eV, and can pull its centre too, which comes out at −2.55 eV, so neither is given as a value.", "Part of Pu 6d lies far down, among the s bands, which pull its lower mark down to −11.9 eV, and can pull its centre too, which comes out at −4.61 eV, so neither is given as a value.", "The highest energy at which Ba 5p holds most of the states is −11.62 eV, with no empty range between that and the next filled states.", "The remaining notes are on the crystal's structure and ground state.", "The ground state's moments on plutonium are the spins alone, without the orbital moments that spin–orbit coupling brings. The real moments on plutonium, and their order, may be quite different, or they may vanish."]}, "run_times": {"this_property": ["Our DFT code, r²SCAN+rVV10 single point with density of states, 2 runs (40 atoms, 36 k-points, 200-point k-mesh for the density of states, spin-polarised): 10 to 11 min each on 16 vCPUs (AMD EPYC).", "Of these, the runs added for the analysis of the shells (methods run: r²SCAN+rVV10) used 3.0 vCPU-hours.", "Of these, the runs added for the analysis of the band edges (methods run: r²SCAN+rVV10) used 2.8 vCPU-hours.", "A calculation may also rest on runs that weren't added for it."]}}